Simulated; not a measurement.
{"material": "amorphous La₀.₆Dy₀.₄O₁.₅ on 4H-SiC", "family": "amorphous insulators on GaN and silicon carbide", "design": {"channel": "4H-SiC", "host": "La", "guest": "Dy", "share": 0.4, "nitrogen": 0}, "what": "one periodic stack of partly crystallised La₀.₆Dy₀.₄O₁.₅ and 4H-SiC(0001), with two interfaces", "formula": "Dy14La20C120H24O63Si120", "method": "Quenched from the melt with the learned potential PET-MAD, and partly relaxed in r²SCAN (our DFT code) with the channel's inner planes held. The barriers use this stack's line-up, HSE06 edges for the channel, and dielectric-dependent PBE0 edges for the vibrating glass. The channel is two mirrored halves, whose backs are capped with hydrogen and face each other across a gap.", "check_against_measurements": {"summary": "Barriers for holes were compared with 18 photoemission values from three groups, mostly of simple oxides on GaN. A change of insulator within one group's values was 0.63 eV off, against 1.03 eV for predicting no change, but among the metal oxides alone it was hardly better than predicting no change. Barriers for electrons failed the same check (1.6 eV off, no better than no change), and oxynitrides, the interface's own dipole and the other properties are unchecked.", "properties": {"barrier for holes": {"bar": "missed, with an error in a change of 0.63 eV, where 0.5 was allowed and predicting no change gives 1.03", "least_change_taken_as_resolved": "0.65 eV"}}, "failed": {"barrier for electrons": "an error in a change of 1.63 eV, against a bar of 0.50 and 1.60 for predicting no change"}}, "known_limit": "Against 12 measured cases on GaN and SiC, ten of this method's conduction edges were within about 0.8 eV, as often high as low. MgO's was about 3 eV too low, and that of an oxide of Al and Ti 1.5 eV too high. So a change in the barrier for electrons between insulators was no better than predicting none. Where our DFT code holds a lanthanide's 4f shell in the core, it uses pslibrary's PAW files with an added f projector. That projector was set by agreement with VASP, so a repeat in VASP isn't wholly independent.", "caveats": ["The learned potential treated Dy as Y. DFT has Dy with its 4f shell in the core, so the edges leave out any 4f levels.", "By our own rule, a cell is partly crystallised if its cations' strongest Bragg peak is over half a perfect crystal's. Glassy ones have 0.15 to 0.4 of it, and some lie between.", "The hybrid's gaps of these glasses can miss those of real films by about 2 eV either way. Silica's is 9.9 eV against a measured 8.9 (Afanas'ev and Stesmans, 2000), and MgO's barriers on GaN are 2.3 eV for holes and 0.1 for electrons, against a measured 1.2 and 2.8 (Supardan and colleagues, 2019)."], "caution": "Some of these results are doubtful; see the notes after them.", "quench_ps": 13.8, "partly_crystallised": true, "strongest_bragg_peak_of_the_cations": 0.593, "barriers_ev": {"electrons": -0.447, "holes": 2.579}, "r2scan_gap_at_one_k_point_ev": 1.739, "largest_force_left_ev_angstrom": 0.155, "structure_from_learned_potential": {"lattice_angstrom": [[9.228, 5.328, 0.0], [-9.228, 5.328, 0.0], [0.0, 0.0, 45.85]], "sites_fractional": [["Si", 0.003, 0.4991, 0.5975], ["Si", 0.1673, 0.8324, 0.5985], ["Si", 0.001, 0.9989, 0.5974], ["Si", 0.171, 0.338, 0.5982], ["Si", 0.3376, 0.6728, 0.599], ["Si", 0.3389, 0.1731, 0.5981], ["Si", 0.5043, 0.5053, 0.5979], ["Si", 0.6704, 0.8392, 0.5978], ["Si", 0.5035, 0.0061, 0.599], ["Si", 0.6723, 0.3371, 0.5979], ["Si", 0.8381, 0.6671, 0.597], ["Si", 0.8393, 0.1677, 0.5984], ["C", 0.1698, 0.6679, 0.5845], ["C", 0.3351, 0.0025, 0.5851], ["C", 0.1694, 0.1693, 0.5848], ["C", 0.3371, 0.5049, 0.5847], ["C", 0.5025, 0.8384, 0.5847], ["C", 0.5053, 0.3383, 0.5842], ["C", 0.6708, 0.6708, 0.5845], ["C", 0.8365, 0.0021, 0.5836], ["C", 0.6712, 0.1693, 0.5848], ["C", 0.837, 0.5009, 0.5836], ["C", 0.0032, 0.8341, 0.5837], ["C", 0.0035, 0.3336, 0.584], ["Si", 0.1674, 0.6669, 0.5431], ["Si", 0.3335, 0.0002, 0.5434], ["Si", 0.167, 0.1671, 0.5432], ["Si", 0.3337, 0.501, 0.5431], ["Si", 0.5001, 0.8343, 0.5432], ["Si", 0.5009, 0.3342, 0.5429], ["Si", 0.6672, 0.6674, 0.543], ["Si", 0.8337, 0.0004, 0.5427], ["Si", 0.6674, 0.1669, 0.5432], ["Si", 0.8338, 0.4999, 0.5427], ["Si", 0.0006, 0.8334, 0.5427], ["Si", 0.0004, 0.3331, 0.5429], ["C", 0.1667, 0.5, 0.5292], ["C", 0.3333, 0.8333, 0.5292], ["C", 0.1667, 1.0, 0.5292], ["C", 0.3333, 0.3333, 0.5292], ["C", 0.5, 0.6667, 0.5292], ["C", 0.5, 0.1667, 0.5292], ["C", 0.6667, 0.5, 0.5292], ["C", 0.8333, 0.8333, 0.5292], ["C", 0.6667, 1.0, 0.5292], ["C", 0.8333, 0.3333, 0.5292], ["C", 0.0, 0.6667, 0.5292], ["C", 0.0, 0.1667, 0.5292], ["Si", 0.1667, 0.5, 0.4879], ["Si", 0.3333, 0.8333, 0.4879], ["Si", 0.1667, 1.0, 0.4879], ["Si", 0.3333, 0.3333, 0.4879], ["Si", 0.5, 0.6667, 0.4879], ["Si", 0.5, 0.1667, 0.4879], ["Si", 0.6667, 0.5, 0.4879], ["Si", 0.8333, 0.8333, 0.4879], ["Si", 0.6667, 1.0, 0.4879], ["Si", 0.8333, 0.3333, 0.4879], ["Si", 0.0, 0.6667, 0.4879], ["Si", 0.0, 0.1667, 0.4879], ["C", 0.1667, 0.6667, 0.4741], ["C", 0.3333, 0.0, 0.4741], ["C", 0.1667, 0.1667, 0.4741], ["C", 0.3333, 0.5, 0.4741], ["C", 0.5, 0.8333, 0.4741], ["C", 0.5, 0.3333, 0.4741], ["C", 0.6667, 0.6667, 0.4741], ["C", 0.8333, 0.0, 0.4741], ["C", 0.6667, 0.1667, 0.4741], ["C", 0.8333, 0.5, 0.4741], ["C", 0.0, 0.8333, 0.4741], ["C", 0.0, 0.3333, 0.4741], ["Si", 0.1667, 0.6667, 0.4329], ["Si", 0.3333, 0.0, 0.4329], ["Si", 0.1667, 0.1667, 0.4329], ["Si", 0.3333, 0.5, 0.4329], ["Si", 0.5, 0.8333, 0.4329], ["Si", 0.5, 0.3333, 0.4329], ["Si", 0.6667, 0.6667, 0.4329], ["Si", 0.8333, 0.0, 0.4329], ["Si", 0.6667, 0.1667, 0.4329], ["Si", 0.8333, 0.5, 0.4329], ["Si", 0.0, 0.8333, 0.4329], ["Si", 0.0, 0.3333, 0.4329], ["C", 1.0, 0.5, 0.4193], ["C", 0.1667, 0.8333, 0.4193], ["C", 0.0, 0.0, 0.4193], ["C", 0.1667, 0.3333, 0.4193], ["C", 0.3333, 0.6667, 0.4193], ["C", 0.3333, 0.1667, 0.4193], ["C", 0.5, 0.5, 0.4193], ["C", 0.6667, 0.8333, 0.4193], ["C", 0.5, 1.0, 0.4193], ["C", 0.6667, 0.3333, 0.4193], ["C", 0.8333, 0.6667, 0.4193], ["C", 0.8333, 0.1667, 0.4193], ["Si", 1.0, 0.5, 0.378], ["Si", 0.1667, 0.8333, 0.378], ["Si", 0.0, 0.0, 0.378], ["Si", 0.1667, 0.3333, 0.378], ["Si", 0.3333, 0.6667, 0.378], ["Si", 0.3333, 0.1667, 0.378], ["Si", 0.5, 0.5, 0.378], ["Si", 0.6667, 0.8333, 0.378], ["Si", 0.5, 1.0, 0.378], ["Si", 0.6667, 0.3333, 0.378], ["Si", 0.8333, 0.6667, 0.378], ["Si", 0.8333, 0.1667, 0.378], ["C", 0.1667, 0.6667, 0.3643], ["C", 0.3333, 0.0, 0.3643], ["C", 0.1667, 0.1667, 0.3643], ["C", 0.3333, 0.5, 0.3643], ["C", 0.5, 0.8333, 0.3643], ["C", 0.5, 0.3333, 0.3643], ["C", 0.6667, 0.6667, 0.3643], ["C", 0.8333, 0.0, 0.3643], ["C", 0.6667, 0.1667, 0.3643], ["C", 0.8333, 0.5, 0.3643], ["C", 0.0, 0.8333, 0.3643], ["C", 0.0, 0.3333, 0.3643], ["H", 0.1667, 0.6667, 0.3409], ["H", 0.3333, 0.0, 0.3409], ["H", 0.1667, 0.1667, 0.3409], ["H", 0.3333, 0.5, 0.3409], ["H", 0.5, 0.8333, 0.3409], ["H", 0.5, 0.3333, 0.3409], ["H", 0.6667, 0.6667, 0.3409], ["H", 0.8333, 0.0, 0.3409], ["H", 0.6667, 0.1667, 0.3409], ["H", 0.8333, 0.5, 0.3409], ["H", 0.0, 0.8333, 0.3409], ["H", 0.0, 0.3333, 0.3409], ["Si", 0.9969, 0.5051, 0.0005], ["Si", 0.1709, 0.8342, 0.0], ["Si", 0.0051, 0.9986, 0.9987], ["Si", 0.1661, 0.3312, 0.9997], ["Si", 0.3262, 0.6594, 0.0002], ["Si", 0.3389, 0.1659, 0.0006], ["Si", 0.4945, 0.498, 0.0009], ["Si", 0.6652, 0.8314, 0.9988], ["Si", 0.4986, 0.9967, 0.9988], ["Si", 0.6644, 0.3388, 0.9994], ["Si", 0.831, 0.6673, 0.9995], ["Si", 0.8345, 0.1696, 0.9994], ["C", 0.1652, 0.6665, 0.0144], ["C", 0.336, 0.9989, 0.0142], ["C", 0.1681, 0.1652, 0.0132], ["C", 0.3293, 0.4967, 0.0145], ["C", 0.498, 0.8301, 0.0128], ["C", 0.5, 0.3349, 0.0146], ["C", 0.6647, 0.6666, 0.0134], ["C", 0.8351, 0.0005, 0.0119], ["C", 0.6656, 0.1679, 0.0121], ["C", 0.8303, 0.5016, 0.014], ["C", 0.0006, 0.8322, 0.0131], ["C", 0.9996, 0.3355, 0.013], ["Si", 0.1665, 0.6667, 0.0551], ["Si", 0.334, 0.9996, 0.055], ["Si", 0.1668, 0.1663, 0.0546], ["Si", 0.3324, 0.4993, 0.0552], ["Si", 0.4996, 0.8327, 0.0544], ["Si", 0.5002, 0.3337, 0.0552], ["Si", 0.6664, 0.6669, 0.0547], ["Si", 0.8337, 0.0, 0.0542], ["Si", 0.6663, 0.1669, 0.0542], ["Si", 0.8326, 0.5004, 0.0549], ["Si", 0.0001, 0.8332, 0.0545], ["Si", 1.0, 0.3338, 0.0546], ["C", 0.1667, 0.5, 0.0685], ["C", 0.3333, 0.8333, 0.0685], ["C", 0.1667, 1.0, 0.0685], ["C", 0.3333, 0.3333, 0.0685], ["C", 0.5, 0.6667, 0.0685], ["C", 0.5, 0.1667, 0.0685], ["C", 0.6667, 0.5, 0.0685], ["C", 0.8333, 0.8333, 0.0685], ["C", 0.6667, 1.0, 0.0685], ["C", 0.8333, 0.3333, 0.0685], ["C", 0.0, 0.6667, 0.0685], ["C", 0.0, 0.1667, 0.0685], ["Si", 0.1667, 0.5, 0.1098], ["Si", 0.3333, 0.8333, 0.1098], ["Si", 0.1667, 1.0, 0.1098], ["Si", 0.3333, 0.3333, 0.1098], ["Si", 0.5, 0.6667, 0.1098], ["Si", 0.5, 0.1667, 0.1098], ["Si", 0.6667, 0.5, 0.1098], ["Si", 0.8333, 0.8333, 0.1098], ["Si", 0.6667, 1.0, 0.1098], ["Si", 0.8333, 0.3333, 0.1098], ["Si", 0.0, 0.6667, 0.1098], ["Si", 0.0, 0.1667, 0.1098], ["C", 0.1667, 0.6667, 0.1236], ["C", 0.3333, 0.0, 0.1236], ["C", 0.1667, 0.1667, 0.1236], ["C", 0.3333, 0.5, 0.1236], ["C", 0.5, 0.8333, 0.1236], ["C", 0.5, 0.3333, 0.1236], ["C", 0.6667, 0.6667, 0.1236], ["C", 0.8333, 0.0, 0.1236], ["C", 0.6667, 0.1667, 0.1236], ["C", 0.8333, 0.5, 0.1236], ["C", 0.0, 0.8333, 0.1236], ["C", 0.0, 0.3333, 0.1236], ["Si", 0.1667, 0.6667, 0.1648], ["Si", 0.3333, 0.0, 0.1648], ["Si", 0.1667, 0.1667, 0.1648], ["Si", 0.3333, 0.5, 0.1648], ["Si", 0.5, 0.8333, 0.1648], ["Si", 0.5, 0.3333, 0.1648], ["Si", 0.6667, 0.6667, 0.1648], ["Si", 0.8333, 0.0, 0.1648], ["Si", 0.6667, 0.1667, 0.1648], ["Si", 0.8333, 0.5, 0.1648], ["Si", 0.0, 0.8333, 0.1648], ["Si", 0.0, 0.3333, 0.1648], ["C", 1.0, 0.5, 0.1784], ["C", 0.1667, 0.8333, 0.1784], ["C", 0.0, 0.0, 0.1784], ["C", 0.1667, 0.3333, 0.1784], ["C", 0.3333, 0.6667, 0.1784], ["C", 0.3333, 0.1667, 0.1784], ["C", 0.5, 0.5, 0.1784], ["C", 0.6667, 0.8333, 0.1784], ["C", 0.5, 1.0, 0.1784], ["C", 0.6667, 0.3333, 0.1784], ["C", 0.8333, 0.6667, 0.1784], ["C", 0.8333, 0.1667, 0.1784], ["Si", 1.0, 0.5, 0.2197], ["Si", 0.1667, 0.8333, 0.2197], ["Si", 0.0, 0.0, 0.2197], ["Si", 0.1667, 0.3333, 0.2197], ["Si", 0.3333, 0.6667, 0.2197], ["Si", 0.3333, 0.1667, 0.2197], ["Si", 0.5, 0.5, 0.2197], ["Si", 0.6667, 0.8333, 0.2197], ["Si", 0.5, 1.0, 0.2197], ["Si", 0.6667, 0.3333, 0.2197], ["Si", 0.8333, 0.6667, 0.2197], ["Si", 0.8333, 0.1667, 0.2197], ["C", 0.1667, 0.6667, 0.2334], ["C", 0.3333, 0.0, 0.2334], ["C", 0.1667, 0.1667, 0.2334], ["C", 0.3333, 0.5, 0.2334], ["C", 0.5, 0.8333, 0.2334], ["C", 0.5, 0.3333, 0.2334], ["C", 0.6667, 0.6667, 0.2334], ["C", 0.8333, 0.0, 0.2334], ["C", 0.6667, 0.1667, 0.2334], ["C", 0.8333, 0.5, 0.2334], ["C", 0.0, 0.8333, 0.2334], ["C", 0.0, 0.3333, 0.2334], ["H", 0.1667, 0.6667, 0.2568], ["H", 0.3333, 0.0, 0.2568], ["H", 0.1667, 0.1667, 0.2568], ["H", 0.3333, 0.5, 0.2568], ["H", 0.5, 0.8333, 0.2568], ["H", 0.5, 0.3333, 0.2568], ["H", 0.6667, 0.6667, 0.2568], ["H", 0.8333, 0.0, 0.2568], ["H", 0.6667, 0.1667, 0.2568], ["H", 0.8333, 0.5, 0.2568], ["H", 0.0, 0.8333, 0.2568], ["H", 0.0, 0.3333, 0.2568], ["Dy", 0.9144, 0.2606, 0.7345], ["O", 0.8366, 0.1754, 0.9628], ["O", 0.0561, 0.1751, 0.7196], ["O", 0.3368, 0.3341, 0.8101], ["O", 0.5054, 0.5101, 0.6339], ["O", 0.0058, 0.9144, 0.6859], ["O", 0.665, 0.9835, 0.8384], ["La", 0.4918, 0.0644, 0.7337], ["O", 0.0137, 0.9945, 0.9625], ["O", 0.8357, 0.3366, 0.9071], ["La", 0.2799, 0.8584, 0.8726], ["La", 0.6253, 0.5355, 0.93], ["La", 0.8521, 0.1965, 0.87], ["O", 0.995, 0.1245, 0.8414], ["O", 0.2276, 0.6945, 0.833], ["O", 0.3088, 0.1243, 0.7448], ["O", 0.1809, 0.8374, 0.9648], ["La", 0.0958, 0.3102, 0.8033], ["O", 0.5688, 0.7041, 0.684], ["Dy", 0.343, 0.5174, 0.6646], ["O", 0.3331, 0.8493, 0.6959], ["La", 0.0346, 0.1616, 0.6668], ["O", 0.0326, 0.7208, 0.8762], ["O", 0.8617, 0.8585, 0.9014], ["O", 0.5231, 0.1864, 0.6882], ["Dy", 0.7318, 0.2172, 0.667], ["Dy", 0.2881, 0.1137, 0.7976], ["O", 0.4775, 0.0743, 0.7917], ["Dy", 0.5442, 0.3768, 0.6654], ["O", 0.6647, 0.831, 0.9626], ["La", 0.046, 0.9414, 0.735], ["La", 0.5681, 0.7265, 0.7354], ["O", 0.7663, 0.5011, 0.7972], ["O", 0.3475, 0.6823, 0.6352], ["O", 0.3567, 0.166, 0.9658], ["O", 0.5054, 0.9907, 0.9627], ["O", 0.3103, 0.5421, 0.712], ["La", 0.8393, 0.9429, 0.7995], ["O", 0.9913, 0.9889, 0.6329], ["Dy", 0.0321, 0.9601, 0.8649], ["O", 0.8608, 0.164, 0.7809], ["O", 0.1961, 0.9582, 0.8347], ["La", 0.0759, 0.4363, 0.9325], ["O", 0.02, 0.197, 0.9062], ["Dy", 0.5164, 0.8656, 0.6662], ["La", 0.3409, 0.515, 0.8766], ["O", 0.7454, 0.5572, 0.6886], ["O", 0.024, 0.6868, 0.7284], ["O", 0.6642, 0.9978, 0.9071], ["La", 0.7769, 0.5365, 0.7397], ["O", 0.5072, 0.0158, 0.6352], ["O", 0.5396, 0.6754, 0.9045], ["O", 0.6734, 0.8487, 0.6334], ["O", 0.9899, 0.5191, 0.9651], ["La", 0.9796, 0.6245, 0.8311], ["O", 0.4002, 0.8097, 0.7556], ["O", 0.8435, 0.6625, 0.6327], ["O", 0.6616, 0.3508, 0.9635], ["O", 0.1063, 0.4342, 0.7586], ["O", 0.3102, 0.6421, 0.9649], ["O", 0.8341, 0.7949, 0.8387], ["O", 0.6774, 0.3395, 0.6339], ["La", 0.278, 0.0071, 0.6672], ["O", 0.8487, 0.1661, 0.6343], ["O", 0.4828, 0.4933, 0.9655], ["O", 0.7196, 0.2853, 0.7484], ["O", 0.1916, 0.9863, 0.9008], ["Dy", 0.8507, 0.0025, 0.9344], ["O", 0.1616, 0.8238, 0.6343], ["La", 0.0199, 0.773, 0.9307], ["Dy", 0.669, 0.1873, 0.9377], ["O", 0.0004, 0.4922, 0.6327], ["O", 0.9324, 0.3781, 0.832], ["Dy", 0.2925, 0.3342, 0.7309], ["Dy", 0.7866, 0.7763, 0.6633], ["La", 0.5675, 0.5431, 0.8045], ["O", 0.5952, 0.76, 0.7875], ["O", 0.1766, 0.3467, 0.6343], ["Dy", 0.2093, 0.6515, 0.7327], ["O", 0.0782, 0.0778, 0.7824], ["O", 0.1614, 0.3251, 0.964], ["O", 0.3262, 0.3157, 0.6854], ["O", 0.499, 0.6503, 0.8435], ["Dy", 0.4681, 0.7928, 0.9357], ["La", 0.9857, 0.615, 0.6688], ["La", 0.7188, 0.2562, 0.799], ["O", 0.8243, 0.6684, 0.9636], ["Dy", 0.6774, 0.8211, 0.8696], ["O", 0.2739, 0.6717, 0.903], ["La", 0.2398, 0.194, 0.93], ["La", 0.4482, 0.8376, 0.8068], ["O", 0.9194, 0.3724, 0.6931], ["O", 0.5195, 0.4957, 0.7511], ["O", 0.3511, 0.1865, 0.6337], ["O", 0.4153, 0.3793, 0.9008], ["O", 0.6846, 0.0354, 0.6981], ["O", 0.8118, 0.786, 0.7502]]}, "structure_after_r2scan": {"lattice_angstrom": [[9.228, 5.328, 0.0], [-9.228, 5.328, 0.0], [0.0, 0.0, 45.85]], "sites_fractional": [["Si", 0.0019, 0.4979, 0.5976], ["Si", 0.1656, 0.8293, 0.5978], ["Si", 0.0033, 0.999, 0.5973], ["Si", 0.1681, 0.3347, 0.5973], ["Si", 0.3355, 0.67, 0.5985], ["Si", 0.3367, 0.1695, 0.5973], ["Si", 0.5025, 0.5036, 0.5981], ["Si", 0.6697, 0.8375, 0.5984], ["Si", 0.5031, 0.0044, 0.5986], ["Si", 0.6703, 0.3354, 0.5978], ["Si", 0.8363, 0.6652, 0.5968], ["Si", 0.8362, 0.1667, 0.5978], ["C", 0.1685, 0.6656, 0.5842], ["C", 0.334, 0.9998, 0.5848], ["C", 0.1692, 0.1681, 0.584], ["C", 0.3356, 0.5026, 0.5846], ["C", 0.5021, 0.8364, 0.5848], ["C", 0.5035, 0.3368, 0.5844], ["C", 0.6692, 0.6692, 0.5847], ["C", 0.8363, 0.0008, 0.5842], ["C", 0.6695, 0.1684, 0.5844], ["C", 0.8358, 0.4994, 0.5837], ["C", 0.0017, 0.8326, 0.5837], ["C", 0.0013, 0.3324, 0.5838], ["Si", 0.167, 0.6664, 0.543], ["Si", 0.3333, 0.9995, 0.5432], ["Si", 0.1669, 0.1668, 0.5429], ["Si", 0.3337, 0.5005, 0.5431], ["Si", 0.5002, 0.8339, 0.5433], ["Si", 0.5007, 0.3342, 0.543], ["Si", 0.6669, 0.6671, 0.5431], ["Si", 0.8337, 0.0, 0.543], ["Si", 0.6671, 0.1669, 0.543], ["Si", 0.8336, 0.4995, 0.5427], ["Si", 0.0003, 0.8332, 0.5427], ["Si", 0.9999, 0.3329, 0.5428], ["C", 0.1667, 0.5, 0.5292], ["C", 0.3333, 0.8333, 0.5292], ["C", 0.1667, 1.0, 0.5292], ["C", 0.3333, 0.3333, 0.5292], ["C", 0.5, 0.6667, 0.5292], ["C", 0.5, 0.1667, 0.5292], ["C", 0.6667, 0.5, 0.5292], ["C", 0.8333, 0.8333, 0.5292], ["C", 0.6667, 1.0, 0.5292], ["C", 0.8333, 0.3333, 0.5292], ["C", 0.0, 0.6667, 0.5292], ["C", 0.0, 0.1667, 0.5292], ["Si", 0.1667, 0.5, 0.4879], ["Si", 0.3333, 0.8333, 0.4879], ["Si", 0.1667, 1.0, 0.4879], ["Si", 0.3333, 0.3333, 0.4879], ["Si", 0.5, 0.6667, 0.4879], ["Si", 0.5, 0.1667, 0.4879], ["Si", 0.6667, 0.5, 0.4879], ["Si", 0.8333, 0.8333, 0.4879], ["Si", 0.6667, 1.0, 0.4879], ["Si", 0.8333, 0.3333, 0.4879], ["Si", 0.0, 0.6667, 0.4879], ["Si", 0.0, 0.1667, 0.4879], ["C", 0.1667, 0.6667, 0.4741], ["C", 0.3333, 0.0, 0.4741], ["C", 0.1667, 0.1667, 0.4741], ["C", 0.3333, 0.5, 0.4741], ["C", 0.5, 0.8333, 0.4741], ["C", 0.5, 0.3333, 0.4741], ["C", 0.6667, 0.6667, 0.4741], ["C", 0.8333, 0.0, 0.4741], ["C", 0.6667, 0.1667, 0.4741], ["C", 0.8333, 0.5, 0.4741], ["C", 0.0, 0.8333, 0.4741], ["C", 0.0, 0.3333, 0.4741], ["Si", 0.1667, 0.6667, 0.4329], ["Si", 0.3333, 0.0, 0.4329], ["Si", 0.1667, 0.1667, 0.4329], ["Si", 0.3333, 0.5, 0.4329], ["Si", 0.5, 0.8333, 0.4329], ["Si", 0.5, 0.3333, 0.4329], ["Si", 0.6667, 0.6667, 0.4329], ["Si", 0.8333, 0.0, 0.4329], ["Si", 0.6667, 0.1667, 0.4329], ["Si", 0.8333, 0.5, 0.4329], ["Si", 0.0, 0.8333, 0.4329], ["Si", 0.0, 0.3333, 0.4329], ["C", 1.0, 0.5, 0.4193], ["C", 0.1667, 0.8333, 0.4193], ["C", 0.0, 0.0, 0.4193], ["C", 0.1667, 0.3333, 0.4193], ["C", 0.3333, 0.6667, 0.4193], ["C", 0.3333, 0.1667, 0.4193], ["C", 0.5, 0.5, 0.4193], ["C", 0.6667, 0.8333, 0.4193], ["C", 0.5, 1.0, 0.4193], ["C", 0.6667, 0.3333, 0.4193], ["C", 0.8333, 0.6667, 0.4193], ["C", 0.8333, 0.1667, 0.4193], ["Si", 1.0, 0.5, 0.378], ["Si", 0.1667, 0.8333, 0.378], ["Si", 0.0, 0.0, 0.378], ["Si", 0.1667, 0.3333, 0.378], ["Si", 0.3333, 0.6667, 0.378], ["Si", 0.3333, 0.1667, 0.378], ["Si", 0.5, 0.5, 0.378], ["Si", 0.6667, 0.8333, 0.378], ["Si", 0.5, 1.0, 0.378], ["Si", 0.6667, 0.3333, 0.378], ["Si", 0.8333, 0.6667, 0.378], ["Si", 0.8333, 0.1667, 0.378], ["C", 0.1667, 0.6667, 0.3643], ["C", 0.3333, 0.0, 0.3643], ["C", 0.1667, 0.1667, 0.3643], ["C", 0.3333, 0.5, 0.3643], ["C", 0.5, 0.8333, 0.3643], ["C", 0.5, 0.3333, 0.3643], ["C", 0.6667, 0.6667, 0.3643], ["C", 0.8333, 0.0, 0.3643], ["C", 0.6667, 0.1667, 0.3643], ["C", 0.8333, 0.5, 0.3643], ["C", 0.0, 0.8333, 0.3643], ["C", 0.0, 0.3333, 0.3643], ["H", 0.1667, 0.6667, 0.3409], ["H", 0.3333, 0.0, 0.3409], ["H", 0.1667, 0.1667, 0.3409], ["H", 0.3333, 0.5, 0.3409], ["H", 0.5, 0.8333, 0.3409], ["H", 0.5, 0.3333, 0.3409], ["H", 0.6667, 0.6667, 0.3409], ["H", 0.8333, 0.0, 0.3409], ["H", 0.6667, 0.1667, 0.3409], ["H", 0.8333, 0.5, 0.3409], ["H", 0.0, 0.8333, 0.3409], ["H", 0.0, 0.3333, 0.3409], ["Si", 0.9958, 0.5057, 0.0003], ["Si", 0.1684, 0.8341, 0.0001], ["Si", 0.0015, 0.9969, 0.999], ["Si", 0.166, 0.3294, 0.9994], ["Si", 0.3233, 0.6573, 0.0009], ["Si", 0.3378, 0.1663, 0.0003], ["Si", 0.4937, 0.4982, 0.0015], ["Si", 0.6607, 0.8289, 0.9994], ["Si", 0.4947, 0.9934, 0.9992], ["Si", 0.6633, 0.3374, 0.9996], ["Si", 0.8278, 0.6656, 0.9997], ["Si", 0.8326, 0.1675, 0.9992], ["C", 0.1632, 0.6665, 0.0144], ["C", 0.3338, 0.9988, 0.014], ["C", 0.1664, 0.1635, 0.0131], ["C", 0.3276, 0.4951, 0.0148], ["C", 0.495, 0.8282, 0.0133], ["C", 0.499, 0.3343, 0.0145], ["C", 0.6633, 0.666, 0.0138], ["C", 0.8322, 0.9989, 0.0119], ["C", 0.6639, 0.166, 0.0119], ["C", 0.829, 0.5005, 0.0139], ["C", 0.998, 0.8309, 0.0131], ["C", 0.9988, 0.335, 0.0122], ["Si", 0.166, 0.6667, 0.0551], ["Si", 0.3336, 0.9996, 0.0549], ["Si", 0.1667, 0.166, 0.0545], ["Si", 0.332, 0.4987, 0.0553], ["Si", 0.4989, 0.8322, 0.0546], ["Si", 0.5, 0.3335, 0.0551], ["Si", 0.6662, 0.6667, 0.0549], ["Si", 0.8332, 0.9997, 0.0542], ["Si", 0.6659, 0.1666, 0.0542], ["Si", 0.8324, 0.5002, 0.0549], ["Si", 0.9996, 0.8328, 0.0546], ["Si", 0.9999, 0.3339, 0.0543], ["C", 0.1667, 0.5, 0.0685], ["C", 0.3333, 0.8333, 0.0685], ["C", 0.1667, 1.0, 0.0685], ["C", 0.3333, 0.3333, 0.0685], ["C", 0.5, 0.6667, 0.0685], ["C", 0.5, 0.1667, 0.0685], ["C", 0.6667, 0.5, 0.0685], ["C", 0.8333, 0.8333, 0.0685], ["C", 0.6667, 1.0, 0.0685], ["C", 0.8333, 0.3333, 0.0685], ["C", 0.0, 0.6667, 0.0685], ["C", 0.0, 0.1667, 0.0685], ["Si", 0.1667, 0.5, 0.1098], ["Si", 0.3333, 0.8333, 0.1098], ["Si", 0.1667, 1.0, 0.1098], ["Si", 0.3333, 0.3333, 0.1098], ["Si", 0.5, 0.6667, 0.1098], ["Si", 0.5, 0.1667, 0.1098], ["Si", 0.6667, 0.5, 0.1098], ["Si", 0.8333, 0.8333, 0.1098], ["Si", 0.6667, 1.0, 0.1098], ["Si", 0.8333, 0.3333, 0.1098], ["Si", 0.0, 0.6667, 0.1098], ["Si", 0.0, 0.1667, 0.1098], ["C", 0.1667, 0.6667, 0.1236], ["C", 0.3333, 0.0, 0.1236], ["C", 0.1667, 0.1667, 0.1236], ["C", 0.3333, 0.5, 0.1236], ["C", 0.5, 0.8333, 0.1236], ["C", 0.5, 0.3333, 0.1236], ["C", 0.6667, 0.6667, 0.1236], ["C", 0.8333, 0.0, 0.1236], ["C", 0.6667, 0.1667, 0.1236], ["C", 0.8333, 0.5, 0.1236], ["C", 0.0, 0.8333, 0.1236], ["C", 0.0, 0.3333, 0.1236], ["Si", 0.1667, 0.6667, 0.1648], ["Si", 0.3333, 0.0, 0.1648], ["Si", 0.1667, 0.1667, 0.1648], ["Si", 0.3333, 0.5, 0.1648], ["Si", 0.5, 0.8333, 0.1648], ["Si", 0.5, 0.3333, 0.1648], ["Si", 0.6667, 0.6667, 0.1648], ["Si", 0.8333, 0.0, 0.1648], ["Si", 0.6667, 0.1667, 0.1648], ["Si", 0.8333, 0.5, 0.1648], ["Si", 0.0, 0.8333, 0.1648], ["Si", 0.0, 0.3333, 0.1648], ["C", 1.0, 0.5, 0.1784], ["C", 0.1667, 0.8333, 0.1784], ["C", 0.0, 0.0, 0.1784], ["C", 0.1667, 0.3333, 0.1784], ["C", 0.3333, 0.6667, 0.1784], ["C", 0.3333, 0.1667, 0.1784], ["C", 0.5, 0.5, 0.1784], ["C", 0.6667, 0.8333, 0.1784], ["C", 0.5, 1.0, 0.1784], ["C", 0.6667, 0.3333, 0.1784], ["C", 0.8333, 0.6667, 0.1784], ["C", 0.8333, 0.1667, 0.1784], ["Si", 1.0, 0.5, 0.2197], ["Si", 0.1667, 0.8333, 0.2197], ["Si", 0.0, 0.0, 0.2197], ["Si", 0.1667, 0.3333, 0.2197], ["Si", 0.3333, 0.6667, 0.2197], ["Si", 0.3333, 0.1667, 0.2197], ["Si", 0.5, 0.5, 0.2197], ["Si", 0.6667, 0.8333, 0.2197], ["Si", 0.5, 1.0, 0.2197], ["Si", 0.6667, 0.3333, 0.2197], ["Si", 0.8333, 0.6667, 0.2197], ["Si", 0.8333, 0.1667, 0.2197], ["C", 0.1667, 0.6667, 0.2334], ["C", 0.3333, 0.0, 0.2334], ["C", 0.1667, 0.1667, 0.2334], ["C", 0.3333, 0.5, 0.2334], ["C", 0.5, 0.8333, 0.2334], ["C", 0.5, 0.3333, 0.2334], ["C", 0.6667, 0.6667, 0.2334], ["C", 0.8333, 0.0, 0.2334], ["C", 0.6667, 0.1667, 0.2334], ["C", 0.8333, 0.5, 0.2334], ["C", 0.0, 0.8333, 0.2334], ["C", 0.0, 0.3333, 0.2334], ["H", 0.1667, 0.6667, 0.2568], ["H", 0.3333, 0.0, 0.2568], ["H", 0.1667, 0.1667, 0.2568], ["H", 0.3333, 0.5, 0.2568], ["H", 0.5, 0.8333, 0.2568], ["H", 0.5, 0.3333, 0.2568], ["H", 0.6667, 0.6667, 0.2568], ["H", 0.8333, 0.0, 0.2568], ["H", 0.6667, 0.1667, 0.2568], ["H", 0.8333, 0.5, 0.2568], ["H", 0.0, 0.8333, 0.2568], ["H", 0.0, 0.3333, 0.2568], ["Dy", 0.8597, 0.1899, 0.7318], ["O", 0.8331, 0.1705, 0.9622], ["O", 0.0174, 0.1215, 0.7168], ["O", 0.2952, 0.2796, 0.8079], ["O", 0.503, 0.5099, 0.6346], ["O", 0.9732, 0.8466, 0.6843], ["O", 0.6145, 0.9382, 0.8387], ["La", 0.4518, 0.0246, 0.7315], ["O", 0.0052, 0.9905, 0.9626], ["O", 0.8187, 0.3162, 0.9061], ["La", 0.2499, 0.8195, 0.8714], ["La", 0.6105, 0.5148, 0.9306], ["La", 0.8248, 0.1601, 0.8715], ["O", 0.946, 0.0656, 0.8412], ["O", 0.1862, 0.6444, 0.8327], ["O", 0.266, 0.0781, 0.7427], ["O", 0.177, 0.8399, 0.9646], ["La", 0.0521, 0.2495, 0.803], ["O", 0.5369, 0.6851, 0.6844], ["Dy", 0.3246, 0.504, 0.6638], ["O", 0.3175, 0.8434, 0.6937], ["La", 0.0134, 0.1559, 0.6648], ["O", 0.0005, 0.6857, 0.8758], ["O", 0.8369, 0.8369, 0.9003], ["O", 0.5025, 0.1687, 0.6885], ["Dy", 0.7141, 0.2067, 0.6666], ["Dy", 0.2491, 0.0638, 0.7951], ["O", 0.4388, 0.0258, 0.7891], ["Dy", 0.5145, 0.3495, 0.6639], ["O", 0.6537, 0.8259, 0.9631], ["La", 0.006, 0.8902, 0.7333], ["La", 0.5189, 0.6772, 0.7354], ["O", 0.7184, 0.4467, 0.7985], ["O", 0.3424, 0.6757, 0.6347], ["O", 0.3574, 0.1695, 0.9652], ["O", 0.4972, 0.9817, 0.9631], ["O", 0.2748, 0.5056, 0.711], ["La", 0.7968, 0.8853, 0.798], ["O", 0.0096, 0.9979, 0.6331], ["Dy", 0.9998, 0.9112, 0.8637], ["O", 0.8157, 0.1052, 0.7794], ["O", 0.1649, 0.9134, 0.8325], ["La", 0.0547, 0.4087, 0.9339], ["O", 0.0066, 0.1818, 0.9064], ["Dy", 0.4974, 0.8554, 0.6653], ["La", 0.3163, 0.4862, 0.8798], ["O", 0.7132, 0.5246, 0.6878], ["O", 0.9829, 0.6378, 0.7314], ["O", 0.649, 0.9849, 0.9081], ["La", 0.7324, 0.4864, 0.7381], ["O", 0.5104, 0.015, 0.6347], ["O", 0.518, 0.6563, 0.9048], ["O", 0.6707, 0.8437, 0.6343], ["O", 0.9883, 0.5223, 0.9645], ["La", 0.9392, 0.5731, 0.8323], ["O", 0.34, 0.7417, 0.756], ["O", 0.8376, 0.657, 0.6325], ["O", 0.662, 0.3478, 0.9635], ["O", 0.0774, 0.3615, 0.7569], ["O", 0.3037, 0.6364, 0.9658], ["O", 0.7969, 0.7435, 0.8382], ["O", 0.6703, 0.3352, 0.634], ["La", 0.245, 0.9947, 0.6663], ["O", 0.8383, 0.1642, 0.6339], ["O", 0.4829, 0.4987, 0.9661], ["O", 0.6864, 0.2425, 0.7483], ["O", 0.1696, 0.9545, 0.8991], ["Dy", 0.8339, 0.9796, 0.9347], ["O", 0.1577, 0.8168, 0.6337], ["La", 0.0111, 0.7426, 0.9322], ["Dy", 0.658, 0.175, 0.9388], ["O", 0.0001, 0.4912, 0.6331], ["O", 0.8946, 0.3273, 0.8307], ["Dy", 0.2473, 0.2912, 0.73], ["Dy", 0.7477, 0.7353, 0.664], ["La", 0.5228, 0.4918, 0.8039], ["O", 0.5496, 0.7113, 0.7873], ["O", 0.1685, 0.3387, 0.6333], ["Dy", 0.1477, 0.5726, 0.7358], ["O", 0.0353, 0.0194, 0.7816], ["O", 0.1613, 0.317, 0.9636], ["O", 0.2939, 0.2878, 0.6841], ["O", 0.4663, 0.6044, 0.8442], ["Dy", 0.455, 0.7813, 0.9362], ["La", 0.9725, 0.6085, 0.6686], ["La", 0.6797, 0.2036, 0.7982], ["O", 0.8177, 0.6656, 0.9635], ["Dy", 0.6498, 0.7866, 0.868], ["O", 0.2487, 0.6482, 0.9045], ["La", 0.2177, 0.16, 0.9301], ["La", 0.403, 0.7905, 0.8062], ["O", 0.904, 0.344, 0.6951], ["O", 0.4767, 0.4487, 0.7502], ["O", 0.3464, 0.1772, 0.6329], ["O", 0.3979, 0.3532, 0.9022], ["O", 0.6733, 0.0256, 0.699], ["O", 0.7694, 0.7419, 0.7494]]}, "definitions": "The barrier for holes is the channel's valence edge less the insulator's, and that for electrons is the insulator's conduction edge less the channel's. By our own rule, the glass's valence edge passes over one filled level for every 20 anions, which in oxides usually puts it 0.2 to 0.7 eV under the highest, and with nitrogen can put it further. Its conduction edge passes over up to as many empty levels that are spread over fewer than ten atoms.", "notes_on_the_results": {"caveats": ["Half or more of this design's stacks partly crystallised, so its mean barriers aren't those of a wholly amorphous insulator."]}, "run_times": ["r²SCAN and HSE06 on the channel's crystal in our DFT code (8 atoms): 8 s on 16 vCPUs (Intel Xeon).", "melt, quench and vibrations of the glass with PET-MAD, 6 runs (95 atoms): 2,248 to 2,286 s each on 4 vCPUs (AMD EPYC).", "r²SCAN relaxation of the glass in our DFT code, 6 runs (95 atoms): 242 to 998 s each on 16 vCPUs (AMD EPYC, Intel Xeon).", "levels of the glass in our DFT code, once with HSE06 and twice with dielectric-dependent PBE0, 6 runs (95 atoms): 350 to 431 s each on 16 vCPUs (AMD EPYC, Intel Xeon).", "melt and quench of the insulator on the channel with PET-MAD, 10 runs (265 atoms): 648 to 1,940 s each on 16 vCPUs (AMD EPYC, Intel Xeon).", "r²SCAN relaxation of the stack in our DFT code, 10 runs (361 atoms): 210 to 653 s each on 16 vCPUs (AMD EPYC, Intel Xeon)."]}